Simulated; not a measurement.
{"subject": "Diffusion of one Mo adatom on Cu(111) with In in a quarter of its top layer", "series": ["Adatoms on Cu(111) with In in a quarter of its top layer, in which the adatom changes", "Mo adatoms on Cu(111), with a solute in a quarter of its top layer, in which the solute changes"], "substrate": "The cell has Cu₆₀In₄ and one adatom, in 10.07 × 10.07 Å at 60°, and is 21.7 Å high. It was cut from the fcc crystal (a = 3.561 Å in r²SCAN+rVV10), with close-packed rows along x, and its lowest 32 atoms are held. The added element's arrangement is a chosen model, p(2×2), and wasn't compared with others, such as mixed, clustered or misfitted ones. The clean slab was relaxed in each semilocal method, also from one random shake, which found nothing lower by over 0.02 eV. No other reconstruction was tried, whatever the real face does.", "method": {"r²SCAN+rVV10": "Plane-wave PAW in the DFT code, with a cutoff of 450 eV (the middle of a smooth one), 3 × 3 k-points centred on Γ, Gaussian smearing of 0.15 eV extrapolated to zero, and a dipole correction. Spin is collinear, with a free moment. Each site and saddle is converged to 0.03 eV/Å on DFT's own forces, and each saddle's DFT curvature along its path is negative or nearly zero, unless a doubt says otherwise. Forces had an SCF tolerance of 1e-6 eV an atom, which is looser than the default. Each energy had the default, and the program's search for lower electronic states.", "PBEsol": "Converged in the same way at its own lattice constant (+0.1%), with a cutoff of 420 eV. Its points began at r²SCAN+rVV10's, and it had no search of its own for other sites or paths.", "RPBE": "Converged in the same way at its own lattice constant (+3.2%), with a cutoff of 420 eV. Its points began at r²SCAN+rVV10's, and it had no search of its own for other sites or paths.", "search": "The learned potential PET-MAD-S v1.6.0 and then PET-OMat-S v1.0.0, corrected to this case's 29 r²SCAN+rVV10 points, proposed the structures. From 10 unlike places it found 2 sites and traced 1 path between sites, and 5 exchanges with one surface atom, of which DFT followed the lowest if it came within about 0.6 eV of the hops. Every energy here is DFT's, but which sites a saddle joins, and the stability of each point in other directions, rest on that corrected potential.", "left_out": "The energies have no zero-point or thermal part, and no spin–orbit coupling. The cell is neutral, and the surface has no defects but those named."}, "known_errors": ["No measurement on a strained, capped, alloyed or partly covered metal was compared. Against 87 measured barriers on flat faces, mostly of metals, r²SCAN+rVV10's median error is 26% (0.08 eV), more often too high than too low, which misses our mark of 20%. Between cases that share an adatom or a substrate and differ by over 0.1 eV, it has the right order in 169 of 186 pairs, with a mean error of 47% of the mean difference. The measurements have errors too, and those of different laboratories sometimes differ severalfold. On the 67 that all three have, the median errors are 25% in r²SCAN+rVV10, 26% in PBEsol and 19% in RPBE.", "Against 26 measured adsorption energies of metal atoms, nearly all on metals, r²SCAN+rVV10's median error is 26% (0.53 eV; always guessing the measured median gives 15%), and it binds too strongly in 21. That misses our mark of 10%.", "A harder search from other starts, begun on another potential, was made for 24 random cases of this sort. It changed none of 31 barriers by over 0.03 eV, and 2 more had a value in only one of the searches. Rearranged structures are only met by chance, and it met one over 0.1 eV below the usual search's lowest in 1 of those cases. In one its lowest site was 1.6 eV (20%) higher.", "In 15 random cases on flat metals, two more layers with a finer k-mesh and more vacuum changed barriers by a mean of 0.01 eV (2% of their mean size) and at most 0.03 eV, and adsorption energies by a mean of 0.04 eV (1% or less of their mean size) and at most 0.14 eV. In 1 case the larger cell gave no barrier. In one more the two cells' lowest sites were unlike structures, 2.8 eV apart.", "In 11 random cases on flat metals, a wider cell changed barriers by a mean of 0.01 eV (3% of their mean size) and at most 0.07 eV, and adsorption energies by a mean of 0.04 eV (1% of their mean size) and at most 0.11 eV. In one more the two cells' lowest sites were unlike structures, 1.1 eV apart."], "meanings": "An adsorption energy is from the clean slab and the free atom, and is negative where the atom binds. A barrier for hopping is the highest saddle on the lowest route that was found from the adatom's lowest site to a copy of it, less that site's energy. A structure counts as rearranged, and not as a site, if an atom of the slab has left its place, or if the adatom lies over 2 Å below where it would touch the slab from above (by covalent radii). In an exchange the adatom takes a surface atom's place, and that atom becomes the adatom. Its barrier also counts from the lowest site.", "energies_eV": {"barrier for hopping, in the easiest direction": {"r²SCAN+rVV10": 0.457, "PBEsol": 0.571, "RPBE": 0.424}, "barrier for exchange with a surface atom": {"r²SCAN+rVV10": 1.052, "PBEsol": 0.923, "RPBE": 0.721}, "adsorption energy": {"r²SCAN+rVV10": -2.852, "PBEsol": -3.428, "RPBE": -2.384}}, "agreement_between_methods": ["The barrier for hopping spans 0.147 eV among these 3 methods, or 30% of their mean size.", "The adsorption energy spans 1.044 eV among these 3 methods, or 36% of their mean size.", "Of the easiest hop and exchange, the easiest hop is lower in r²SCAN+rVV10, PBEsol and RPBE.", "They agree on the sign of each energy that more than one of them gives."], "rates_per_second": {"about": "At 25, 100, 250 and 400 °C, for crossing one copy of that saddle from the site that its barrier counts from, by transition-state theory with no tunnelling or recrossing. Every method takes r²SCAN+rVV10's prefactors, which treat the adatom alone, on a held slab, as a quantum harmonic oscillator. The prefactors haven't been checked against measurements, and an error of 0.1 eV in a barrier changes a rate 49-fold at 25 °C and 5.6-fold at 400 °C.", "hopping, in the easiest direction": {"prefactor": "1.9e12, 1.9e12, 1.9e12, 1.9e12 (from vibrations of 2.4, 2.4 and 4.1 THz at the site, and 3.1 and 4.2 THz across the saddle)", "r²SCAN+rVV10": "3.6e4, 1.3e6, 7.5e7, 7.2e8", "PBEsol": "4.2e2, 3.7e4, 6.0e6, 1.0e8", "RPBE": "1.3e5, 3.6e6, 1.6e8, 1.3e9", "fastest_over_slowest": "3.1e2, 97, 26, 13"}, "exchange with a surface atom": {"prefactor": "1.9e12, 1.9e12, 1.9e12, 1.9e12 (assumed to be that for hopping in the easiest direction, so these rates may be tenfold off or more)", "r²SCAN+rVV10": "3.1e-6, 1.2e-2, 1.4e2, 2.5e4", "PBEsol": "4.8e-4, 6.5e-1, 2.4e3, 2.3e5", "RPBE": "1.2e0, 3.5e2, 2.2e5, 7.6e6", "fastest_over_slowest": "3.9e5, 3.0e4, 1.5e3, 3.0e2"}}, "routes_in_r²SCAN+rVV10": {"barrier for hopping, in the easiest direction": "Routes of this height span the whole plane. On the corrected potential one of them has 2 moves, of 2.9 and 2.9 Å, and advances by (-2.5, -4.4) Å.", "barrier for exchange with a surface atom": "On the corrected potential the Cu atom that is pushed out ends 3.0 Å from where the adatom was."}, "sites_and_saddles_in_r²SCAN+rVV10": {"lowest site": {"place": "an fcc hollow (above no atom of the second layer)", "nearest_neighbours_A": "3 Cu at 2.59, 1 In at 3.11, 2 In at 3.12", "height_over_the_clean_slab's_outermost_atom_A": 1.28, "most_displaced_atom_of_the_slab": "In, by 0.14 Å", "adatom's_Bader_charge_e": 0.34, "adatom's_Hirshfeld_moment_muB": 3.69, "cell's_moment_muB": 3.73, "change_in_the_work_function_eV": -0.46, "atoms_around_the_adatom_A": "Mo 0.00 0.00 0.00; Cu 0.00 1.50 -2.11; Cu 1.30 -0.75 -2.11; Cu -1.30 -0.75 -2.11; In 2.51 1.45 -1.15; In -2.51 1.45 -1.15; In 0.00 -2.90 -1.15"}, "saddle of the hop": {"energy_over_the_lowest_site_eV": 0.457, "place": "the site atop an atom", "nearest_neighbours_A": "1 Cu at 2.43, 2 In at 2.90", "height_over_the_clean_slab's_outermost_atom_A": 1.43, "most_displaced_atom_of_the_slab": "Cu, by 0.23 Å", "adatom's_Bader_charge_e": 0.35, "adatom's_Hirshfeld_moment_muB": 3.98, "cell's_moment_muB": 4.01, "change_in_the_work_function_eV": -0.49, "adatom's_rough_share_of_the_motion_along_the_path": 0.96, "atoms_around_the_adatom_A": "Mo 0.00 0.00 0.00; Cu 0.00 0.01 -2.43; In -2.60 0.01 -1.28; In 2.60 0.01 -1.29; Cu -1.27 -2.13 -2.14; Cu 1.27 -2.13 -2.14; Cu 1.25 2.15 -2.14; Cu -1.25 2.15 -2.14"}, "saddle of the exchange": {"energy_over_the_lowest_site_eV": 1.052, "nearest_neighbours_A": "1 Cu at 2.52, 2 Cu at 2.55, 2 In at 2.78", "height_over_the_clean_slab's_outermost_atom_A": 0.76, "most_displaced_atom_of_the_slab": "Cu, by 2.62 Å, with its neighbours 2 Cu at 2.35, 1 Mo at 2.52, 1 In at 2.79 Å", "adatom's_Bader_charge_e": 0.36, "adatom's_Hirshfeld_moment_muB": 3.19, "cell's_moment_muB": 3.69, "change_in_the_work_function_eV": -0.17, "adatom's_rough_share_of_the_motion_along_the_path": 0.61, "atoms_around_the_adatom_A": "Mo 0.00 0.00 0.00; Cu -2.16 -1.25 0.38; Cu 0.66 1.89 -1.58; Cu 1.97 -0.38 -1.58; In -1.92 1.85 -0.79; In 0.64 -2.59 -0.79; Cu -3.13 -0.34 -1.56; Cu -1.86 -2.55 -1.56; In 3.12 1.80 -0.68; Cu 0.62 -1.08 -3.51; Cu -0.63 1.08 -3.51; Cu -1.86 -1.08 -3.55; Cu 1.90 1.09 -3.57"}, "end of the exchange": {"place": "in the place of the atom that it pushed out", "nearest_neighbours_A": "1 Cu at 2.46, 2 Cu at 2.52, 2 Cu at 2.57, 1 Cu at 2.58, 2 Cu at 2.60, 2 In at 2.73", "height_over_the_clean_slab's_outermost_atom_A": -0.69, "most_displaced_atom_of_the_slab": "Cu, by 2.50 Å, with its neighbours 2 Cu at 2.42, 1 Mo at 2.46 Å", "adatom's_Bader_charge_e": 0.38, "adatom's_Hirshfeld_moment_muB": 0.32, "cell's_moment_muB": 0.39, "change_in_the_work_function_eV": -0.29, "atoms_around_the_adatom_A": "Mo 0.00 0.00 0.00; Cu -1.40 -0.80 1.86; Cu 1.21 2.21 -0.03; Cu 2.52 -0.05 -0.03; Cu 1.25 -0.76 -2.11; Cu -0.03 1.46 -2.11; Cu -1.28 -0.74 -2.11; Cu -2.60 0.01 -0.08; Cu -1.29 -2.26 -0.08; In 1.27 -2.26 0.87; In -1.32 2.23 0.88; Cu 2.49 1.44 -2.07; Cu 0.00 -2.91 -2.07; Cu -2.52 1.45 -2.08"}, "other site 1": {"energy_over_the_lowest_site_eV": 0.014, "place": "an hcp hollow (above an atom of the second layer)", "nearest_neighbours_A": "3 Cu at 2.59, 3 In at 3.12", "height_over_the_clean_slab's_outermost_atom_A": 1.3, "most_displaced_atom_of_the_slab": "In, by 0.15 Å", "adatom's_Bader_charge_e": 0.34, "adatom's_Hirshfeld_moment_muB": 3.72, "cell's_moment_muB": 3.71, "change_in_the_work_function_eV": -0.47, "atoms_around_the_adatom_A": "Mo 0.00 0.00 0.00; Cu -1.29 0.74 -2.12; Cu 0.00 -1.49 -2.12; Cu 1.29 0.74 -2.12; In -2.51 -1.45 -1.16; In 2.51 -1.45 -1.16; In 0.00 2.90 -1.16; Cu 0.00 0.00 -4.13"}}, "clean_surface": {"work_function_eV": {"r²SCAN+rVV10": 4.47, "PBEsol": 4.43, "RPBE": 4.13}}, "free_atom": {"moment_muB": {"r²SCAN+rVV10": 6.0, "PBEsol": 6.0, "RPBE": 6.0}}, "notes_on_the_results": {"doubts": ["The methods give the adatom unlike spins at its lowest site, with 3.7 μB in r²SCAN+rVV10, 2.3 μB in PBEsol and 3.3 μB in RPBE."]}, "run_times": ["r²SCAN+rVV10 relaxation of a bulk metal in the DFT code (1 atoms): 8 s on 8 vCPUs (AMD EPYC).", "r²SCAN+rVV10 relaxation of a clean slab (64 atoms): 334 s on 16 vCPUs (AMD EPYC).", "search for sites and paths on the learned potential PET-MAD-S v1.6.0 (65 atoms): 532 s on 8 vCPUs (AMD EPYC).", "r²SCAN+rVV10 single points that steer the search in the DFT code, 9 runs (65 atoms): 62 to 257 s each on 16 vCPUs (AMD EPYC, Intel Xeon).", "search for sites and paths on the learned potential PET-OMat-S v1.0.0, corrected to the DFT points so far, 4 runs (65 atoms): 159 to 299 s each on 8 vCPUs (AMD EPYC, Intel Xeon).", "r²SCAN+rVV10 points that settle a minimum, and its search for lower states, in the DFT code, 3 runs (65 atoms): 248 to 413 s each on 16 vCPUs (AMD EPYC, Intel Xeon).", "r²SCAN+rVV10 points that settle a saddle, and its search for lower states, in the DFT code, 3 runs (65 atoms): 313 to 590 s each on 16 vCPUs (AMD EPYC).", "r²SCAN+rVV10 single point of a clean slab, with the search for lower states, in the DFT code (64 atoms): 278 s on 16 vCPUs (AMD EPYC).", "r²SCAN+rVV10 states of a free atom in the DFT code (1 atoms): 25 s on 8 vCPUs (AMD EPYC).", "r²SCAN+rVV10 single points for the adatom's vibrations in the DFT code, 2 runs (65 atoms): 440 to 719 s each on 16 vCPUs (Intel Xeon).", "PBEsol relaxation of a bulk metal in the DFT code (1 atoms): 7 s on 8 vCPUs (AMD EPYC).", "PBEsol relaxation of a clean slab, 2 runs (64 atoms): 18 to 183 s each on 16 vCPUs (AMD EPYC).", "PBEsol single point of a clean slab, with the search for lower states, in the DFT code (64 atoms): 142 s on 16 vCPUs (AMD EPYC).", "PBEsol states of a free atom in the DFT code (1 atoms): 10 s on 8 vCPUs (AMD EPYC).", "PBEsol points that settle a minimum, and its search for lower states, in the DFT code, 2 runs (65 atoms): 198 to 830 s each on 16 vCPUs (AMD EPYC, Intel Xeon).", "PBEsol points that settle a saddle, and its search for lower states, in the DFT code, 2 runs (65 atoms): 247 to 382 s each on 16 vCPUs (AMD EPYC, Intel Xeon).", "RPBE relaxation of a bulk metal in the DFT code (1 atoms): 6 s on 8 vCPUs (AMD EPYC).", "RPBE relaxation of a clean slab, 2 runs (64 atoms): 18 to 178 s each on 16 vCPUs (AMD EPYC).", "RPBE single point of a clean slab, with the search for lower states, in the DFT code (64 atoms): 144 s on 16 vCPUs (AMD EPYC).", "RPBE states of a free atom in the DFT code (1 atoms): 9 s on 8 vCPUs (AMD EPYC).", "RPBE points that settle a minimum, and its search for lower states, in the DFT code, 2 runs (65 atoms): 175 to 344 s each on 16 vCPUs (AMD EPYC, Intel Xeon).", "RPBE points that settle a saddle, and its search for lower states, in the DFT code, 2 runs (65 atoms): 383 to 483 s each on 16 vCPUs (Intel Xeon)."]}